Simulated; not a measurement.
{"series": "one dangling bond's passivants (at H176, a dangling bond on Si, backed by two N and one O) in a stack of Si₂N₂O on Si(001), by the passivant", "what_changes": "the passivant", "about": "These values are gathered from the members' own records, and the series may have further members that aren't given here. A pair of members is compared in the methods that have both. The methods disagree on it if two put it in opposite orders, each by more than any stated margin, and it's otherwise too close to tell if one is within that margin. Signs are counted likewise. A percentage is null where the mean size is within the margin. Agreement between methods doesn't show that they're right.", "quantities": [{"quantity": "the energy that passivation takes up, in eV, with atoms exchanged with their elements and the Fermi level at mid-gap in Si", "methods_and_checks": ["Plane-wave PAW DFT, with waves that fade out about a cutoff of 510 eV and end at 561, the one k-point (¼, ¼, ¼) and 0.01 eV of Gaussian smearing. The meta-GGA r²SCAN and the screened hybrid HSE06 each relaxed all the atoms, at a fixed lattice. The learned potential PET-MAD proposed the forms. Each defect is in its lowest held charge, and a group such as OH is whole unless a note says otherwise. A layer's band edges are calculated apart, in the same functional on a k-mesh, and lined up by the potential at its inner atoms. They are the bulk material's, and lack a thin layer's confinement, though a monolayer's are those of the lone sheet. A crystal's have r²SCAN's shift from spin–orbit coupling, which nothing else has, and a glass's lie in the tails of its bands. Against 10 measured activation energies of H₂'s reaction with dangling bonds and of the H's loss, with zero-point terms, HSE06 was 0.35 eV off on average (16% of their size). That missed our marks, but beat predicting no change between like cases. The others' mean misses were: HISS 0.36 eV (17%), r²SCAN 0.39 eV (18%). At the Si and Ge of a channel, its barriers counted from H₂ in the gas were on average 0.33 eV too low (21%), and its energies to free an H atom 0.48 eV too high (18%). Some of the measured barriers count from H₂ dissolved in the oxide, which could move that first error by 0.1 eV (6%) either way. Those are all in Si, SiGe, SiC or SiO₂, and no other material's, passivant's or step's energy was checked. r²SCAN's anharmonic X–H stretches were on average 2.6% from 12 measured ones, some of them on free surfaces. That failed our check, as it did no better between like cases than predicting no change. Against 10 measured levels of dangling bonds at Si and SiC under SiO₂, HSE06 was 0.58 eV off on average (28% of the gap). That failed our check, as it did no better between like cases than predicting no change. On Si its +1/0 levels were on average 0.31 eV too low (28%), and its 0/−1 levels 0.13 eV too high (12%). On SiC those of a C adatom over a second-layer C, which may not be the measured centre, were 2.01 eV too high (62%). Against 46 measured levels of main-group defects in bulk crystals, placed in the middle of such stacks' channels, HSE06 gave a value for 43, and was 0.13 eV off on average (7% of the gap). That missed our marks, but beat predicting no change between like cases. Against 24 measured levels of transition metals placed likewise, HSE06 was 0.18 eV off on average (13% of the gap). That passed our check. Against 9 measured levels in insulators, which are less surely assigned, HSE06 gave a value for 7, and was 0.54 eV off on average (8% of the insulator's calculated gap), mostly too low. That missed our marks, but beat predicting no change between like cases. Against 36 measured valence offsets at insulators, HSE06 was 0.73 eV off on average (36% of their size), mostly too low. That missed our marks, but beat predicting no change between like cases. HSE06's isotropic hyperfine couplings were a median of 22% from 9 measured ones. That missed our marks, but beat predicting no change between like cases."], "members": [{"member": "As in place of the Si", "note": "At mid-gap HSE06 has the charge +1 when bare, and 0 with the passivant.", "HSE06": 2.67, "HISS": 2.88, "r²SCAN": 2.55}, {"member": "B in place of the Si", "note": "At mid-gap HSE06 has the charge +1 when bare, and 0 with the passivant.", "HSE06": -0.3, "HISS": -0.19, "r²SCAN": -0.39}, {"member": "Cl", "note": "At mid-gap HSE06 has the charge +1 when bare, and 0 with the passivant. The stack was built round an H atom at this site, so a larger passivant may have less room than one that was there as the insulator grew.", "HSE06": 0.06, "HISS": -0.09, "r²SCAN": -0.38}, {"member": "F", "note": "At mid-gap HSE06 has the charge +1 when bare, and 0 with the passivant. The stack was built round an H atom at this site, so a larger passivant may have less room than one that was there as the insulator grew.", "HSE06": -3.84, "HISS": -4.11, "r²SCAN": -4.19}, {"member": "H", "note": "At mid-gap HSE06 has the charge +1 when bare, and 0 with the passivant. At the valence edge the capped site is only metastable, as HSE06 puts it 1.76 eV over the bare defect and a separate proton. The energies given are the capped site's, and no form with the H as a proton beside the bare defect is counted.", "HSE06": -0.2, "HISS": -0.25, "r²SCAN": -0.38}, {"member": "NH₂", "note": "At mid-gap HSE06 has the charge +1 when bare, and 0 with the passivant. The stack was built round an H atom at this site, so a larger passivant may have less room than one that was there as the insulator grew. In HSE06 the passivant isn't only a cap, as it also bonds to other atoms: in charge 0, Si193. Such a charge's energies aren't those of one bond.", "HSE06": -0.74, "HISS": -0.94, "r²SCAN": -1.03}, {"member": "O", "note": "At mid-gap HSE06 has the charge +1 when bare, and −1 with the passivant. The stack was built round an H atom at this site, so a larger passivant may have less room than one that was there as the insulator grew. In HSE06 the passivant isn't only a cap, as it also bonds to other atoms: in charge −1, Si193. Such a charge's energies aren't those of one bond.", "HSE06": -2.93, "HISS": -3.13, "r²SCAN": -3.43}, {"member": "OH", "note": "At mid-gap HSE06 has the charge +1 when bare, and 0 with the passivant. The stack was built round an H atom at this site, so a larger passivant may have less room than one that was there as the insulator grew. In HSE06 the passivant isn't only a cap, as it also bonds to other atoms: in charge 0, Si193. Such a charge's energies aren't those of one bond.", "HSE06": -3.07, "HISS": -3.34, "r²SCAN": -3.38}, {"member": "P in place of the Si", "note": "At mid-gap HSE06 has the charge +1 when bare, and 0 with the passivant.", "HSE06": 1.83, "HISS": 1.97, "r²SCAN": 1.76}, {"member": "SH", "note": "At mid-gap HSE06 has the charge +1 when bare, and 0 with the passivant. The stack was built round an H atom at this site, so a larger passivant may have less room than one that was there as the insulator grew.", "HSE06": 1.28, "HISS": 1.12, "r²SCAN": 0.97}, {"member": "Sb in place of the Si", "note": "At mid-gap HSE06 has the charge +1 when bare, and 0 with the passivant.", "HSE06": 2.87, "HISS": 3.11, "r²SCAN": 2.6}], "agreement": {"margin": 0.05, "all methods": {"on_each_member's_sign": {"agree": 10, "disagree": 1}, "on_each_pair's_order": {"agree": 50, "disagree": 1, "too_close_to_tell": 4}}, "HISS against HSE06": {"on_each_member's_sign": {"agree": 10, "disagree": 1}, "on_each_pair's_order": {"agree": 54, "disagree": 1}, "mean_difference": -0.0545, "mean_absolute_difference_as_percent_of_the_mean_size": 10.1, "mean_absolute_difference_in_changes_between_members_as_percent_of_their_mean_size": 8.3}, "r²SCAN against HSE06": {"on_each_member's_sign": {"agree": 10, "disagree": 1}, "on_each_pair's_order": {"agree": 50, "disagree": 0, "too_close_to_tell": 5}, "mean_difference": -0.266, "mean_absolute_difference_as_percent_of_the_mean_size": 14.8, "mean_absolute_difference_in_changes_between_members_as_percent_of_their_mean_size": 6.0}}}, {"quantity": "the level 0/−1 with the passivant, in eV over the valence edge of Si", "methods_and_checks": ["Plane-wave PAW DFT, with waves that fade out about a cutoff of 510 eV and end at 561, the one k-point (¼, ¼, ¼) and 0.01 eV of Gaussian smearing. The meta-GGA r²SCAN and the screened hybrid HSE06 each relaxed all the atoms, at a fixed lattice. The learned potential PET-MAD proposed the forms. Each defect is in its lowest held charge, and a group such as OH is whole unless a note says otherwise. A layer's band edges are calculated apart, in the same functional on a k-mesh, and lined up by the potential at its inner atoms. They are the bulk material's, and lack a thin layer's confinement, though a monolayer's are those of the lone sheet. A crystal's have r²SCAN's shift from spin–orbit coupling, which nothing else has, and a glass's lie in the tails of its bands. Against 10 measured activation energies of H₂'s reaction with dangling bonds and of the H's loss, with zero-point terms, HSE06 was 0.35 eV off on average (16% of their size). That missed our marks, but beat predicting no change between like cases. The others' mean misses were: HISS 0.36 eV (17%), r²SCAN 0.39 eV (18%). At the Si and Ge of a channel, its barriers counted from H₂ in the gas were on average 0.33 eV too low (21%), and its energies to free an H atom 0.48 eV too high (18%). Some of the measured barriers count from H₂ dissolved in the oxide, which could move that first error by 0.1 eV (6%) either way. Those are all in Si, SiGe, SiC or SiO₂, and no other material's, passivant's or step's energy was checked. r²SCAN's anharmonic X–H stretches were on average 2.6% from 12 measured ones, some of them on free surfaces. That failed our check, as it did no better between like cases than predicting no change. Against 10 measured levels of dangling bonds at Si and SiC under SiO₂, HSE06 was 0.58 eV off on average (28% of the gap). That failed our check, as it did no better between like cases than predicting no change. On Si its +1/0 levels were on average 0.31 eV too low (28%), and its 0/−1 levels 0.13 eV too high (12%). On SiC those of a C adatom over a second-layer C, which may not be the measured centre, were 2.01 eV too high (62%). Against 46 measured levels of main-group defects in bulk crystals, placed in the middle of such stacks' channels, HSE06 gave a value for 43, and was 0.13 eV off on average (7% of the gap). That missed our marks, but beat predicting no change between like cases. Against 24 measured levels of transition metals placed likewise, HSE06 was 0.18 eV off on average (13% of the gap). That passed our check. Against 9 measured levels in insulators, which are less surely assigned, HSE06 gave a value for 7, and was 0.54 eV off on average (8% of the insulator's calculated gap), mostly too low. That missed our marks, but beat predicting no change between like cases. Against 36 measured valence offsets at insulators, HSE06 was 0.73 eV off on average (36% of their size), mostly too low. That missed our marks, but beat predicting no change between like cases. HSE06's isotropic hyperfine couplings were a median of 22% from 9 measured ones. That missed our marks, but beat predicting no change between like cases."], "members": [{"member": "As in place of the Si", "HSE06": 2.19, "HISS": 2.47, "TASK": 1.81, "r²SCAN": 1.76}, {"member": "P in place of the Si", "HSE06": 2.48, "HISS": 2.79, "TASK": 2.16, "r²SCAN": 2.02}], "agreement": {"margin": 0.05, "HISS against HSE06": {"on_each_member's_sign": {"agree": 2, "disagree": 0}, "on_each_pair's_order": {"agree": 1, "disagree": 0}, "mean_difference": 0.295, "mean_absolute_difference_as_percent_of_the_mean_size": 12.6, "mean_absolute_difference_in_changes_between_members_as_percent_of_their_mean_size": 10.3}, "TASK against HSE06": {"on_each_member's_sign": {"agree": 2, "disagree": 0}, "on_each_pair's_order": {"agree": 1, "disagree": 0}, "mean_difference": -0.35, "mean_absolute_difference_as_percent_of_the_mean_size": 15.0, "mean_absolute_difference_in_changes_between_members_as_percent_of_their_mean_size": 20.7}, "r²SCAN against HSE06": {"on_each_member's_sign": {"agree": 2, "disagree": 0}, "on_each_pair's_order": {"agree": 1, "disagree": 0}, "mean_difference": -0.445, "mean_absolute_difference_as_percent_of_the_mean_size": 19.1, "mean_absolute_difference_in_changes_between_members_as_percent_of_their_mean_size": 10.3}}}, {"quantity": "the binding energy against the free atoms or radicals, in eV, with the Fermi level at mid-gap in Si", "methods_and_checks": ["Plane-wave PAW DFT, with waves that fade out about a cutoff of 510 eV and end at 561, the one k-point (¼, ¼, ¼) and 0.01 eV of Gaussian smearing. The meta-GGA r²SCAN and the screened hybrid HSE06 each relaxed all the atoms, at a fixed lattice. The learned potential PET-MAD proposed the forms. Each defect is in its lowest held charge, and a group such as OH is whole unless a note says otherwise. A layer's band edges are calculated apart, in the same functional on a k-mesh, and lined up by the potential at its inner atoms. They are the bulk material's, and lack a thin layer's confinement, though a monolayer's are those of the lone sheet. A crystal's have r²SCAN's shift from spin–orbit coupling, which nothing else has, and a glass's lie in the tails of its bands. Against 10 measured activation energies of H₂'s reaction with dangling bonds and of the H's loss, with zero-point terms, HSE06 was 0.35 eV off on average (16% of their size). That missed our marks, but beat predicting no change between like cases. The others' mean misses were: HISS 0.36 eV (17%), r²SCAN 0.39 eV (18%). At the Si and Ge of a channel, its barriers counted from H₂ in the gas were on average 0.33 eV too low (21%), and its energies to free an H atom 0.48 eV too high (18%). Some of the measured barriers count from H₂ dissolved in the oxide, which could move that first error by 0.1 eV (6%) either way. Those are all in Si, SiGe, SiC or SiO₂, and no other material's, passivant's or step's energy was checked. r²SCAN's anharmonic X–H stretches were on average 2.6% from 12 measured ones, some of them on free surfaces. That failed our check, as it did no better between like cases than predicting no change. Against 10 measured levels of dangling bonds at Si and SiC under SiO₂, HSE06 was 0.58 eV off on average (28% of the gap). That failed our check, as it did no better between like cases than predicting no change. On Si its +1/0 levels were on average 0.31 eV too low (28%), and its 0/−1 levels 0.13 eV too high (12%). On SiC those of a C adatom over a second-layer C, which may not be the measured centre, were 2.01 eV too high (62%). Against 46 measured levels of main-group defects in bulk crystals, placed in the middle of such stacks' channels, HSE06 gave a value for 43, and was 0.13 eV off on average (7% of the gap). That missed our marks, but beat predicting no change between like cases. Against 24 measured levels of transition metals placed likewise, HSE06 was 0.18 eV off on average (13% of the gap). That passed our check. Against 9 measured levels in insulators, which are less surely assigned, HSE06 gave a value for 7, and was 0.54 eV off on average (8% of the insulator's calculated gap), mostly too low. That missed our marks, but beat predicting no change between like cases. Against 36 measured valence offsets at insulators, HSE06 was 0.73 eV off on average (36% of their size), mostly too low. That missed our marks, but beat predicting no change between like cases. HSE06's isotropic hyperfine couplings were a median of 22% from 9 measured ones. That missed our marks, but beat predicting no change between like cases."], "members": [{"member": "Cl", "note": "At mid-gap HSE06 has the charge +1 when bare, and 0 with the passivant. The stack was built round an H atom at this site, so a larger passivant may have less room than one that was there as the insulator grew.", "HSE06": 1.24, "HISS": 1.29, "r²SCAN": 1.67}, {"member": "F", "note": "At mid-gap HSE06 has the charge +1 when bare, and 0 with the passivant. The stack was built round an H atom at this site, so a larger passivant may have less room than one that was there as the insulator grew.", "HSE06": 4.62, "HISS": 4.75, "r²SCAN": 5.04}, {"member": "H", "note": "At mid-gap HSE06 has the charge +1 when bare, and 0 with the passivant. At the valence edge the capped site is only metastable, as HSE06 puts it 1.76 eV over the bare defect and a separate proton. The energies given are the capped site's, and no form with the H as a proton beside the bare defect is counted.", "HSE06": 2.47, "HISS": 2.51, "r²SCAN": 2.72}, {"member": "NH₂", "note": "At mid-gap HSE06 has the charge +1 when bare, and 0 with the passivant. The stack was built round an H atom at this site, so a larger passivant may have less room than one that was there as the insulator grew. In HSE06 the passivant isn't only a cap, as it also bonds to other atoms: in charge 0, Si193. Such a charge's energies aren't those of one bond.", "HSE06": 2.22, "HISS": 2.29, "r²SCAN": 2.51}, {"member": "O", "note": "At mid-gap HSE06 has the charge +1 when bare, and −1 with the passivant. The stack was built round an H atom at this site, so a larger passivant may have less room than one that was there as the insulator grew. In HSE06 the passivant isn't only a cap, as it also bonds to other atoms: in charge −1, Si193. Such a charge's energies aren't those of one bond.", "HSE06": 5.65, "HISS": 5.66, "r²SCAN": 6.26}, {"member": "OH", "note": "At mid-gap HSE06 has the charge +1 when bare, and 0 with the passivant. The stack was built round an H atom at this site, so a larger passivant may have less room than one that was there as the insulator grew. In HSE06 the passivant isn't only a cap, as it also bonds to other atoms: in charge 0, Si193. Such a charge's energies aren't those of one bond.", "HSE06": 3.46, "HISS": 3.57, "r²SCAN": 3.83}, {"member": "SH", "note": "At mid-gap HSE06 has the charge +1 when bare, and 0 with the passivant. The stack was built round an H atom at this site, so a larger passivant may have less room than one that was there as the insulator grew.", "HSE06": 0.07, "HISS": 0.11, "r²SCAN": 0.47}], "agreement": {"margin": 0.05, "all methods": {"on_each_member's_sign": {"agree": 7, "disagree": 0}, "on_each_pair's_order": {"agree": 21, "disagree": 0}}, "HISS against HSE06": {"on_each_member's_sign": {"agree": 7, "disagree": 0}, "on_each_pair's_order": {"agree": 21, "disagree": 0}, "mean_difference": 0.0643, "mean_absolute_difference_as_percent_of_the_mean_size": 2.3, "mean_absolute_difference_in_changes_between_members_as_percent_of_their_mean_size": 2.1}, "r²SCAN against HSE06": {"on_each_member's_sign": {"agree": 7, "disagree": 0}, "on_each_pair's_order": {"agree": 21, "disagree": 0}, "mean_difference": 0.396, "mean_absolute_difference_as_percent_of_the_mean_size": 14.0, "mean_absolute_difference_in_changes_between_members_as_percent_of_their_mean_size": 5.7}}}]}